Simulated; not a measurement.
{"formula": "Cu2As2O7", "space_group": "C2/c", "property": "band gap and magnetic moments under pressure", "method": {"name": "r²SCAN, from cells of slightly less and more volume with the shape and atoms relaxed, at 0 K", "program": "dft", "known_error": "In our tests of r²SCAN on nine mostly stiff crystals without moments, the gap's dE/d ln V was on average 1.0 eV from the measured one and its dE/dP 7 meV per GPa, though a soft crystal's error per GPa can be many times that, and those tests say nothing of a magnet's slopes."}, "notes": ["The remaining notes are on the crystal's structure and ground state.", "r²SCAN can choose the wrong magnetic order, or give one to a crystal that really has none."], "caution": "The crystal's structure or ground state is in some doubt; see the notes after the results.", "structure": {"cell": {"a": 7.385, "b": 8.224, "c": 9.829, "beta": 112.04}, "sites": [["Cu", "8f", 0.0333, 0.1836, 0.49], ["As", "8f", 0.1945, 0.4854, 0.7062], ["O", "4e", 0, 0.5849, 0.25], ["O", "8f", 0.1136, -0.0001, 0.6306], ["O", "8f", 0.1575, 0.3413, 0.1151], ["O", "8f", 0.2322, 0.3312, 0.6086]], "relaxed_in": "r²SCAN", "starting_structure": "a measured one from the Crystallography Open Database"}, "values": {"gap_slope_with_pressure_meV_per_GPa": -42.8, "gap_slope_with_log_volume_eV": 2.58, "least_direct_gap_slope_with_log_volume_eV": 2.6, "log_moment_slope_with_log_volume": -0.07, "hydrostatic_bulk_modulus_GPa": 60.2}, "ground_state": {"method": "r²SCAN", "program": "dft", "energy_above_hull_meV_per_atom": 1, "band_gap_eV": 1.41, "magnetic_order": "antiferromagnetic"}, "notes_on_the_results": {"notes": ["With 2% less and more volume (steps of 0.02 in ln V), and the shape and atoms relaxed, in the same magnetic order, the pressure changes by +1.23 and −1.18 GPa, which is a bulk modulus of 60.2 GPa. Each 1% of volume changes a by 0.77%, b by 0.10% and c by 0.32%, and the angles too.", "The r²SCAN gap changes by −50 meV when squeezed and by +53 meV when stretched, so dE/d ln V is 2.58 eV and dE/dP is −42.8 meV per GPa.", "The least direct gap changes by −50 meV when squeezed and by +54 meV when stretched, so its dE/d ln V is 2.60 eV and its dE/dP is −43.2 meV per GPa.", "The integral of the spin density's size, which is 0.17 μB per atom, changes by +0.13% when squeezed and by −0.14% when stretched, so d ln m/d ln V is −0.07.", "The remaining notes are on the crystal's structure and ground state.", "Without a U, the gap in r²SCAN of a compound with moments on an open d shell can be several times too narrow."]}, "run_times": {"this_property": ["r²SCAN relaxation in a fixed cell, 7 runs (44 atoms, 72 k-points, spin-polarised): from 44 s (2 steps) to 1.8 min (6 steps) on 16 vCPUs (AMD EPYC), summing to 9.6 min.", "r²SCAN single point with band energies, 3 runs (44 atoms, 72 k-points, bands at 48 k-points, spin-polarised): 44 to 82 s each on 16 vCPUs, summing to 3.4 min.", "Together these used 3.5 vCPU-hours."]}}